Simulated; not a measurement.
{"formula": "CsRb2GaAs2", "space_group": "Ibam", "property": "electric field gradients and quadrupole couplings", "method": {"name": "r²SCAN+rVV10", "program": "dft", "known_error": "In our tests on 74 crystals, 83 quadrupole couplings of various elements lay typically 10% from the measured ones, and within 25% four times in five, though small ones can be far off."}, "notes": ["The gradients are for atoms at rest. Vzz is the tensor's principal value of largest size. A coupling is the size of eQVzz/h, for the isotope's tabulated quadrupole moment Q (Stone, IAEA, INDC(NDS)-0833, 2021)."], "caution": "The crystal's structure or ground state is in some doubt; see the notes after the results.", "structure": {"cell": {"a": 8.53, "b": 14.317, "c": 6.928}, "sites": [["Cs", "4a", 0, 0, 0.25], ["Rb", "8j", 0.1997, 0.3242, 0], ["Ga", "4b", 0.5, 0, 0.25], ["As", "8j", 0.1642, 0.5888, 0]], "relaxed_in": "r²SCAN+rVV10", "starting_structure": "a calculated one from the Alexandria database"}, "values": {"sites": {"Cs": {"Vzz_1e21_V_per_m2": -17.7, "asymmetry": 0.32, "isotope": "133Cs", "quadrupole_coupling_size_MHz": 1.47, "highest_NQR_line_MHz": 0.311}, "Rb": {"Vzz_1e21_V_per_m2": -7.44, "asymmetry": 0.54, "isotope": "87Rb", "quadrupole_coupling_size_MHz": 24.0, "highest_NQR_line_MHz": 12.6}, "Ga": {"Vzz_1e21_V_per_m2": -1.34, "asymmetry": 0.55, "isotope": "69Ga", "quadrupole_coupling_size_MHz": 5.53, "highest_NQR_line_MHz": 2.9}, "As": {"Vzz_1e21_V_per_m2": -15.8, "asymmetry": 0.42, "Vzz_axis": "at 87° to its shortest bond (to Ga)", "isotope": "75As", "quadrupole_coupling_size_MHz": 119, "highest_NQR_line_MHz": 61.1}}}, "ground_state": {"method": "r²SCAN+rVV10", "program": "dft", "energy_above_hull_meV_per_atom": 39, "magnetic_order": "none"}, "notes_on_the_results": {"notes": ["By Löwdin's projections, As's p orbital along the axis of Vzz holds 1.56 electrons, and the two across it 1.26 each on average. These counts move charge from anions to cations, so they compare only between sites with like neighbours, and to about 0.03 electron. In our tests such counts followed large changes of a gradient, but not always those of about 10%.", "The remaining notes are on the crystal's structure and ground state.", "At its size, the gap in r²SCAN+rVV10 is typically 20 to 40% too narrow, by our tests, and can be under half the real one."]}, "run_times": {"this_property": ["r²SCAN+rVV10 single point with electric field gradients (12 atoms, 120 k-points): 51 s on 4 vCPUs (Intel Xeon).", "r²SCAN+rVV10 single point (12 atoms, 120 k-points): 1.7 min on 4 vCPUs (Intel Xeon).", "Together these used 10 vCPU-minutes."]}}